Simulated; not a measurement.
{"formula": "MgCO3", "space_group": "R-3c", "property": "refractive index and optical absorption", "method": {"name": "r²SCAN by independent particles, moved to HSE06's gap, without excitons, local fields, phonons or spin–orbit coupling", "program": "dft", "known_error": "In our tests on 54 crystals with direct gaps over 1.2 eV, it missed the refractive index measured below the gap by 3% on average, while Abbe numbers were about a quarter too high, and absorption near the edge was often only half the measured."}, "notes": ["Local fields, which are strong in a molecule or a molecular ion, would lower the index most along its bonds, and can halve the birefringence, though they hardly changed a carbonate's.", "The onsets share the error of HSE06's gap. In our tests on 19 crystals other than halides to which it gave over 6 eV, HSE06 missed the measured gap, mostly an edge of absorption, by 0.65 eV on average, and was usually too narrow.", "Coordinates of k are in the reciprocal axes of the conventional cell.", "The remaining notes are on the crystal's structure and ground state.", "The gap in r²SCAN is typically 20 to 30% too narrow, by our tests."], "caution": "The crystal's structure or ground state is in some doubt; see the notes after the results.", "values": {"refractive_index_at_long_wavelengths": 1.64, "electronic_permittivity": 2.68, "refractive_index_at_589_nm": 1.65, "refractive_index_at_589_nm_by_polarisation": {"across c": 1.71, "along c": 1.52}, "birefringence_at_long_wavelengths": 0.189, "birefringence_at_589_nm": 0.198, "abbe_number": 73, "onset_of_direct_absorption_at_1_per_μm_eV": 7.75, "onset_above_band_gap_eV": 0.59, "onset_of_direct_absorption_at_10_per_μm_eV": 8.16, "direct_absorption_at_589_nm_per_μm": 0, "efficiency_of_an_ideal_solar_cell_0.5_μm_thick_by_direct_absorption_percent": 0.0}, "measured": ["The measured refractive index is 1.51, for light polarised along c, on a powder (Swanson et al., NBS Circular 539, 1957).", "The measured refractive index is 1.7, for light polarised in the basal plane, on a powder (Swanson et al., NBS Circular 539, 1957).", "An index that is measured with visible or near-infrared light lies above its long-wavelength limit, and the more so the nearer the light is to the gap.", "Measured: refractive index 1.65 (magnesite, orientation-averaged, visible, relative to air).", "Measured: refractive index 1.7 (magnesite, at 589 nm, in the basal plane).", "Measured: refractive index 1.509 (at 589 nm, along c).", "Measured: refractive index 1.7 (trigonal, at 589 nm, in the basal plane, 293 K).", "Measured: refractive index 1.7 (magnesite, at 589 nm, in the basal plane, pure).", "Measured: refractive index 1.515 (magnesite, single crystal, at 589 nm, along c).", "Measured: size of the birefringence 0.202 (magnesite, single crystal, at 589 nm).", "Measured: size of the birefringence 0.2 (magnesite, at 589 nm).", "Measured: size of the birefringence 0.191 (magnesite, at 589 nm, uniaxial negative)."], "structure": {"cell": {"a": 4.636, "c": 14.949}, "sites": [["Mg", "6b", 0, 0, 0], ["C", "6a", 0, 0, 0.25], ["O", "18e", 0.277, 0, 0.25]], "relaxed_in": "r²SCAN", "starting_structure": "a measured one from the Crystallography Open Database"}, "ground_state": {"method": "r²SCAN", "program": "dft", "energy_above_hull_meV_per_atom": 0, "magnetic_order": "none"}, "notes_on_the_results": {"notes": ["Every transition is moved up by 1.27 eV, which makes the least direct gap 7.69 eV, as in HSE06. The band gap in HSE06 is 7.16 eV, and without phonons nothing is absorbed between the two.", "The transition across r²SCAN's least direct gap, at a point near k = (0.02, 0.02, 0.67), is weak: its Kane energy 2|p|²/m is 0.18 eV, as a mean over polarisations (0.27 across c and 0.00 along c). The first transition at that point whose mean Kane energy is 1 eV or more lies 0.62 eV higher.", "Some polarisation reaches 1 per μm at 7.72 eV, and at 7.89 eV all of them do, a spread of 0.17 eV. By axis, it is first reached at 7.72 eV across c and 7.89 eV along c.", "Up to 15 eV, the mean ε₂, smoothed, has peaks of 6.0 at 8.9 eV, 1.3 at 10.8 eV, 1.9 at 12.9 eV and 2.0 at 13.9 eV.", "The remaining notes are on the crystal's structure and ground state.", "Learned potentials relaxed some other structures of this formula and put them higher, and DFT didn't calculate them, so one may still be lower."]}, "run_times": {"this_property": ["HSE06 single point with band energies (10 atoms, 4×4×4 k-mesh, bands at 4 k-points): 10 s on 16 vCPUs (AMD EPYC).", "r²SCAN single point with independent-particle optics, 2 runs (10 atoms, 196 k-points): 4 s (1 k-point for the optics, 18 empty bands) and 68 s (26 empty bands) on 4 vCPUs (AMD EPYC).", "Together these used 7.5 vCPU-minutes."]}}